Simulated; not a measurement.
{"formula": "BaCuTeF", "space_group": "P4/nmm", "property": "relaxed structure and ground state", "method": {"name": "r²SCAN+D4", "program": "dft", "in_general": "The crystal is relaxed with density functional theory in a plane-wave PAW code, using r²SCAN+D4, with spin. That is r²SCAN, a meta-GGA functional, with the D4 correction for dispersion forces. DFT starts from a learned potential's guess (PET-MAD or PET-OMat) where that lies near the starting structure, and from the starting structure too where the guess goes far. A few collinear magnetic orders are tried wherever a moment survives, and the relaxation keeps the starting symmetry unless such an order lowers it. All this is at 0 K, for perfectly ordered crystals, without zero-point energy, spin–orbit coupling or a Hubbard U. D4 adds an attraction between pairs of atoms, whose strength goes by their elements, their numbers of neighbours and their estimated charges, and a term for triples. For many elements the pairs' strength can change abruptly with the number of neighbours, which put steps of up to 40 meV per atom in the energies of their measured crystals as we scaled the cells. Such steps turned up with Be, Na, Mg, K, Ca, Cr, Mn, Fe, Co, Ni, Rb, Sr, Tc, Ru, Pd, In, Sn, Cs, Ba, Eu, Re, Os, Tl and Pb, though seldom with some of them. Smaller ones, of up to about 7 meV per atom, also turned up with some of the other elements, most often Mo and W.", "caveats": ["Spin–orbit coupling, which is left out, may narrow this gap. In our tests on 257 tellurides, pooled over methods from PBE and r²SCAN to hybrids and G₀W₀, it took 0.2 eV off the gap in the median, and up to 0.6."]}, "notes": ["The dispersion term of r²SCAN+D4 can change abruptly with an atom's number of neighbours. As we scaled measured crystals' cells, this put steps of up to 10 meV per atom in the energies of some with Ba. We didn't check this crystal or its elements' references for such a step. One could make its cell and energy wrong."], "values": {"volume_Å3_per_atom": 22.74, "density_g_per_cm3": 6.34, "formation_energy_eV_per_atom": -2.14, "band_gap_eV": 1.22, "least_direct_gap_eV": 1.22, "magnetic_order": "none"}, "structure": {"origin_choice": 2, "cell": {"a": 4.405, "c": 9.373}, "sites": [["Ba", "2c", 0.25, 0.25, 0.3429], ["Cu", "2a", 0.75, 0.25, 0], ["Te", "2c", 0.25, 0.25, 0.8394], ["F", "2b", 0.75, 0.25, 0.5]], "relaxed_in": "r²SCAN+D4", "starting_structure": "a calculated one from the Materials Project", "before_relaxation": {"space_group": "P4/nmm", "origin_choice": 2, "cell": {"a": 4.449, "c": 9.527}, "sites": [["Ba", "2c", 0.25, 0.25, 0.3412], ["Cu", "2a", 0.75, 0.25, 0], ["Te", "2c", 0.25, 0.25, 0.8409], ["F", "2b", 0.75, 0.25, 0.5]]}}, "notes_on_the_results": {"notes": ["Relaxed BaCuTeF: space group P4/nmm, 8 atoms in the primitive cell, 22.74 Å³ per atom, 6.34 g/cm³", "Neighbours: Ba has 4 F at 2.65 Å and 4 Te at 3.55 Å [BaF₄Te₄ square antiprism]. Cu has 4 Te at 2.67 Å and 4 Cu at 3.12 Å [CuTe₄ tetrahedron]. Te has 4 Cu at 2.67 Å and 4 Ba at 3.55 Å. F has 4 Ba at 2.65 Å. The shortest Ba–Cu distance is 3.90 Å.", "Formation energy: −2.140 eV per atom, from bcc Ba (space group Im-3m), fcc Cu (space group Fm-3m), trigonal Te (space group P3_121) and F₂ molecules.", "Magnetism: no moments survive from a start with parallel spins.", "Band gap (r²SCAN+D4): 1.22 eV, direct, at Γ. Spin–orbit coupling, which is left out, may narrow this gap. In our tests on 257 tellurides, pooled over methods from PBE and r²SCAN to hybrids and G₀W₀, it took 0.2 eV off the gap in the median, and up to 0.6."]}, "run_times": {"this_calculation": ["r²SCAN+D4 single point, 2 runs (8 atoms): 7 s (75 k-points, spin-polarised) and 9 s (196 k-points) on 4 vCPUs (AMD EPYC).", "r²SCAN+D4 relaxation (8 atoms, 75 k-points, 5 steps): 10 s on 4 vCPUs (AMD EPYC).", "r²SCAN+D4 single point with band energies, 2 runs (8 atoms, 75 k-points): 5 s (bands at 3 k-points) and 10 s (bands at 58 k-points) on 4 vCPUs (AMD EPYC).", "Together these used 2.7 vCPU-minutes."]}}